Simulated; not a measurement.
{"formula": "Ba3Fe2NbO9", "space_group": "P-3m1", "property": "orbital make-up of the electronic states", "method": {"name": "r²SCAN+U (U = 2.5 eV on Fe), with Löwdin's projections of the states", "program": "our DFT code", "known_error": "In our tests on eleven compounds of Cr to Ni, VASP's U, which acts on other orbitals than our DFT code's, gave the d states 1 to 9 points more of the valence edge, in one made the lowest empty state another band's, and moved the d states' centre up by up to 0.4 eV and the anion's p down by up to 0.6 in the five where those were compared, while another choice of orbitals often changes a share by 10 to 60% of itself."}, "notes": ["Our DFT code projects the states on free atoms' orbitals, made orthogonal by Löwdin's method, and our own script averages over energy, so counts and shares are approximate.", "A shell's centre is the mean energy of the middle 80% of its filled states, over all its element's atoms, and its marks are the means around their 10% and 90% points. Its count includes its share of the bonds, so a formally empty shell has one too.", "What a shell has below the lowest energy that is counted, as in the 2s bands of N, O and F, is left out, so its count can be short.", "Energies are from the Fermi level, and states are counted down to −12 eV, or −17 for Ba 5p. A shell may have gaps between its marks, so its centre is a mean and needn't be a level. Weight in a distant band can pull a mark far out, and the centre too.", "The U lowers the filled states of the shell that it acts on and raises the empty ones, so these figures depend on its size.", "Densities of states are of both spins, and are converged to about 5%, except beside narrow peaks and in dips. Those at the Fermi level are averaged over about 0.1 eV, so beside a steep edge they take in its tail.", "The rest of the states lies in shells that aren't named, such as most elements' outer s, or in no orbital, as between the atoms. Most metals' empty p shells aren't projected on, so their neighbours' counts and shares take in part of that weight.", "The empty d shell of Ba is projected on for the shares, and not for the counts.", "The d shell of Ba is wide enough to take in part of the neighbours' states, so its weight at the Fermi level can be too high.", "These states are calculated without spin–orbit coupling, which would split Ba 5p.", "The remaining notes are on the crystal's structure and ground state.", "r²SCAN+U can choose the wrong magnetic order, or give one to a crystal that really has none."], "caution": "The crystal's structure or ground state is in some doubt; see the notes after the results.", "structure": {"cell": {"a": 5.689, "c": 6.993}, "sites": [["Ba", "1a", 0, 0, 0], ["Ba", "2d", "1/3", "2/3", 0.3271], ["Fe", "2d", "1/3", "2/3", 0.8389], ["Nb", "1b", 0, 0, 0.5], ["O", "3e", 0.5, 0, 0], ["O", "6i", 0.1656, 0.8344, 0.665]], "relaxed_in": "r²SCAN+U (U = 2.5 eV on Fe)", "starting_structure": "a calculated one from the Alexandria database"}, "values": {"filled_shells": {"Ba 5p": {"electrons_per_atom": 5.9, "centre_eV": -10.74, "lower_mark_eV": -11.1, "upper_mark_eV": -8.9}, "Fe 3d": {"electrons_per_atom": 5.6, "centre_eV": -6.31, "lower_mark_eV": -7.4, "upper_mark_eV": -2.5}, "Nb 4d": {"electrons_per_atom": 2.6, "centre_eV": -4.12, "lower_mark_eV": -6.6, "upper_mark_eV": -2.8}, "O 2p": {"electrons_per_atom": 5.1, "centre_eV": -2.62, "lower_mark_eV": -5.3, "upper_mark_eV": -1.1}}, "states_at_the_fermi_level_per_eV_per_atom": 0.1, "mean_states_per_eV_per_atom_in_ranges_from_the_fermi_level": {"−1.5 to 0 eV": 0.5, "−0.3 to 0 eV": 0.053, "0 to 0.3 eV": 0.2, "0 to 1.5 eV": 0.082}, "shares_at_the_fermi_level_percent": {"O 2p": 77, "Fe 3d": 18, "Nb 4d": 1, "the rest": 4}, "states_at_the_fermi_level_per_eV_per_atom_of_its_element": {"Ba 5d": 0.001, "Fe 3d": 0.14, "Nb 4d": 0.022, "O 2p": 0.13}}, "ground_state": {"method": "r²SCAN+U", "program": "our DFT code", "energy_above_hull_meV_per_atom": 24, "magnetic_order": "ferromagnetic", "kind_of_order_is_decided_in_this_method": false}, "notes_on_the_results": {"notes": ["Within 1.5 eV of the Fermi level the density of states, per eV and atom and averaged over about 0.1 eV, is highest (1.22) at the lower end of that range. Unaveraged, it is under 0.002, as in a gap or a very light band, from about +0.36 to +1.11 eV.", "The remaining notes are on the crystal's structure and ground state.", "The magnetic order is undecided, since the lowest states are too close to rank with confidence.", "The Fe ions lie on a symmetry axis and, by a rough count from the net moment, may have their d level partly filled, and no run started from a Jahn–Teller distortion that alternates from ion to ion. So r²SCAN+U could have missed a gap that needs such a distortion, or an order of the orbitals or charges.", "The electrons with a U may settle in several states, and this is the lowest that a search found in this cell.", "The crystal comes out as a metal with its U, which suits insulators: a U favours moments, and an order of charges or orbitals that would open a gap can be missed."]}, "run_times": {"this_property": ["Our DFT code, r²SCAN+U single point with density of states, 2 runs (15 atoms, 245 k-points, 1,690-point k-mesh for the density of states, spin-polarised): 45 to 46 s each on 16 vCPUs (AMD EPYC).", "Of these, the runs added for the analysis of the shells (methods run: r²SCAN+U) used 12 vCPU-minutes.", "Of these, the runs added for the analysis of the Fermi level (methods run: r²SCAN+U) used 12 vCPU-minutes.", "A calculation may also rest on runs that weren't added for it."]}}